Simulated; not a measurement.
{"formula": "CaMgGe", "space_group": "Pnma", "property": "point defect", "of": {"defect": "N on Ge's site"}, "method": {"name": "HSE06 supercell at one k-point, with the atoms held where r²SCAN left them after a search in PBEsol, and corrected for its size", "program": "VASP 6.6.1, with our DFT code for the band gap and the permittivities, our DFT code for the step to the valence-band top, and pydefect 0.10.1 for the correction", "known_error": "Twenty donors' levels were 0.13 eV from measured ones on average, but the eight deeper than 0.1 eV were 0.3 off and the worst 1.2. Any check of this hybrid's levels against measurement, here or in the notes, used r²SCAN's step from the supercell's highest filled level to the valence-band top. None was repeated with the hybrid's own step, which is used here. That step is calculated in our DFT code, and is taken to be the same in VASP."}, "notes": ["Charges from +1 to −1 were calculated, in a supercell of 48 atoms whose images lie 11.2 Å apart. There, at one mean-value k-point, away from Γ, VASP relaxed nine defect structures with PBEsol, and then, with r²SCAN, the best at each charge that the defect held. A relaxation stops, often at its first step in the second functional, once it is predicted to gain under 4 meV more in the first or 8 meV in the second, and that gain is counted. One that runs out of steps may have up to 50 meV left. The size correction (after Kumagai and Oba) uses a static permittivity of 24 to 28 by axis, from our DFT code's perturbation theory with r²SCAN. That functional gives this crystal a direct gap of only 0.28 eV, so the permittivity is a rough one, from a coarse k-mesh that avoids the points of high symmetry.", "Only the nearest neighbours are listed, so longer bonds may be left out."], "caution": "Some of these results are doubtful; see the notes after them.", "structure": {"cell": {"a": 7.5, "b": 4.439, "c": 8.33}, "sites": [["Ca", "4c", 0.0197, 0.25, 0.1805], ["Mg", "4c", 0.1428, 0.25, 0.5634], ["Ge", "4c", 0.2691, 0.25, 0.8856]], "relaxed_in": "r²SCAN", "starting_structure": "a calculated one from the Materials Project"}, "values": {"host_band_gap_eV": 0.29, "stable_charges": [1, 0], "further_charges_may_be_stable": true, "transition_levels": [{"charges": "+1/0", "above_valence_band_eV": 0.04, "below_conduction_band_eV": 0.25}]}, "ground_state": {"method": "r²SCAN", "program": "our DFT code", "energy_above_hull_meV_per_atom": 0, "magnetic_order": "none"}, "notes_on_the_results": {"notes": ["VASP then ran HSE06 on three of the defect's structures and on the perfect cell, with the atoms held. Those are the states that were stable in r²SCAN or might become so, and the hybrid hasn't tested any other charge. The valence-band top is the perfect cell's highest level, moved by HSE06's own step from its k-point to the true top, and the gap of 0.3 eV is HSE06's by our DFT code. The step from the perfect cell's highest filled level to the valence-band top is 0.40 eV, by two HSE06 runs in our DFT code on r²SCAN's structures: the perfect supercell at its one k-point, and the crystal's own cell on a k-mesh. Having only one k-point shifts that level, usually downwards through the exact exchange, and counting the step from it cancels that error.", "As the Fermi level rises through the gap, the defect's charge goes from +1 to 0. (+1/0) lies 0.04 eV above the valence-band top and 0.25 eV below the conduction-band bottom. No negative state was found to be stable in the gap (though the crossing (0/−1) lies only 0.12 eV inside the conduction band).", "Counting from the valence-band top, the study from r²SCAN's energies, in the same gap, has no level in the gap.", "At a charge of +1, it has 3 Mg at 2.08 to 2.16 Å and 2 Ca at 2.40 to 2.57 Å, where Ge had 4 Mg at 2.75 to 2.85 Å and 5 Ca at 3.09 to 3.22 Å (of which 4 Ca are now 3.98 to 4.14 Å away and 1 Mg is now 4.50 Å away), and lies 1.4 Å off the site. At a charge of 0, with one unpaired electron and 48% of the atoms' spin on one N, one Mg, one Ca and one Ge, it has 3 Mg at 2.07 to 2.15 Å and 2 Ca at 2.38 to 2.48 Å, where Ge had 4 Mg at 2.75 to 2.85 Å and 5 Ca at 3.09 to 3.22 Å (of which 4 Ca are now 4.01 to 4.18 Å away and 1 Mg is now 4.48 Å away), and lies 1.5 Å off the site.", "Not every starting structure settled in the search for a distortion that traps an electron at a charge of +1, so a lower state at a charge of 0 may have been missed. At a charge of −1 the extra electrons spread widely from each of the search's usual starting structures that settled in PBEsol, whose conduction band lies too low. So four distorted starting structures were relaxed again at a k-point where that band lies 0.24 eV higher. The lowest structure that kept those electrons localised gave no such state back at the usual k-point, with its atoms held. A DX centre isn't ruled out.", "The level (+1/0) lies so near the valence-band top that the charge +1 may not be stable.", "The remaining notes are on the crystal's structure and ground state.", "Learned potentials relaxed some other structures of this formula and put them higher, and DFT didn't calculate them, so one may still be lower.", "In r²SCAN, a gap as narrow as this crystal's is often half the real one, or less."]}, "run_times": {"this_property": ["Our DFT code, r²SCAN single point (12 atoms, 45 k-points): 7 s on 4 vCPUs (AMD EPYC).", "Our DFT code, HSE06 single point with band energies, 2 runs (12 atoms, 54 k-points, bands at 4 k-points): 96 s to 2.0 min each on 16 vCPUs (AMD EPYC).", "Our DFT code, r²SCAN single point with band energies (12 atoms, 72 k-points, bands at 4 k-points): 12 s on 4 vCPUs (AMD EPYC).", "Our DFT code, r²SCAN DFPT permittivity and Born charges with their ground state (12 atoms, 45 k-points): 3.3 min on 16 vCPUs (AMD EPYC).", "Our DFT code, r²SCAN DFPT Γ-point phonons with their ground state (12 atoms, 45 k-points): 9.2 min on 16 vCPUs (AMD EPYC).", "pydefect, finite-size charge corrections, 11 runs: 2 to 3 s each on 4 vCPUs (AMD EPYC), summing to 24 s.", "Our DFT code, HSE06 single point of the perfect supercell for the step to the valence-band top (48 atoms, 1 k-point): 19 s on 16 vCPUs (Intel Xeon).", "Our DFT code, HSE06 single point with band edges for the step to the valence-band top (12 atoms, 72 k-points): 39 s on 16 vCPUs (Intel Xeon).", "Its runs, timed or not, include those on the perfect crystal, and the semilocal search for the defect's structures."]}}